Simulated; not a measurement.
{"series": "Cl adatoms on metals' fcc (100) faces", "what_changes": "the substrate's metal", "about": "These values are gathered from the members' own records, and the series may have further members that aren't given here. A pair of members is compared in the methods that have both. The methods disagree on it if two put it in opposite orders, each by more than any stated margin, and it's otherwise too close to tell if one is within that margin. Signs are counted likewise. A percentage is null where the mean size is within the margin. Agreement between methods doesn't show that they're right.", "quantities": [{"quantity": "barrier for hopping, in the easiest direction, in eV", "methods_and_checks": ["Plane-wave PAW in the DFT code. Sites and paths were searched on a learned potential that was corrected to each member's first method, and were converged in every semilocal one, while any hybrid's values are single points. A barrier for hopping is the highest saddle on the lowest route that was found from the adatom's lowest site to a copy of it, less that site's energy. On flat faces, mostly of metals, r²SCAN+rVV10's barriers have a median error of 26% against 87 measurements, which misses our mark of 20%."], "members": [{"member": "Al(100)", "r²SCAN+rVV10": 0.049, "PBEsol": 0.092, "RPBE": 0.031}, {"member": "fcc Co(100)", "RPBE": 0.081, "r²SCAN+rVV10": 0.104}, {"member": "Ni(100)", "RPBE": 0.122, "r²SCAN+rVV10": 0.297}, {"member": "Cu(100)", "r²SCAN+rVV10": 0.121, "PBEsol": 0.132, "RPBE": 0.004}, {"member": "Rh(100)", "note": "Its own record lists a doubt.", "r²SCAN+rVV10": 0.24, "PBEsol": 0.27, "RPBE": 0.092}, {"member": "Pd(100)", "note": "Its own record lists a doubt.", "PBEsol": 0.245, "r²SCAN+rVV10": 0.202, "RPBE": 0.064}, {"member": "Ag(100)", "r²SCAN+rVV10": 0.155, "PBEsol": 0.142, "RPBE": 0.051}, {"member": "Ir(100)", "r²SCAN+rVV10": 0.182, "PBEsol": 0.157, "RPBE": 0.266}, {"member": "Pt(100)", "r²SCAN+rVV10": 0.258, "PBEsol": 0.217, "RPBE": 0.287}, {"member": "Au(100)", "r²SCAN+rVV10": 0.133, "PBEsol": 0.147, "RPBE": 0.152}], "agreement": {"margin": 0.02, "RPBE against r²SCAN+rVV10": {"on_each_member's_sign": {"agree": 9, "disagree": 0, "too_close_to_tell": 1}, "on_each_pair's_order": {"agree": 28, "disagree": 9, "too_close_to_tell": 8}, "mean_difference": -0.0591, "mean_absolute_difference_as_percent_of_the_mean_size": 49.1, "mean_absolute_difference_in_changes_between_members_as_percent_of_their_mean_size": 114.4}, "PBEsol against r²SCAN+rVV10": {"on_each_member's_sign": {"agree": 8, "disagree": 0}, "on_each_pair's_order": {"agree": 20, "disagree": 1, "too_close_to_tell": 7}, "mean_difference": 0.00775, "mean_absolute_difference_as_percent_of_the_mean_size": 16.4, "mean_absolute_difference_in_changes_between_members_as_percent_of_their_mean_size": 46.2}}}, {"quantity": "adsorption energy, in eV", "methods_and_checks": ["Plane-wave PAW in the DFT code. Sites and paths were searched on a learned potential that was corrected to each member's first method, and were converged in every semilocal one, while any hybrid's values are single points. An adsorption energy is from the clean slab and the free atom, and is negative where the atom binds. Against 26 measured adsorption energies of metal atoms, nearly all on metals, r²SCAN+rVV10's median error is 26% (0.53 eV; always guessing the measured median gives 15%), and it binds too strongly in 21. That misses our mark of 10%."], "members": [{"member": "Al(100)", "r²SCAN+rVV10": -3.513, "PBEsol": -3.679, "RPBE": -3.149}, {"member": "fcc Co(100)", "RPBE": -3.359, "r²SCAN+rVV10": -3.904}, {"member": "Ni(100)", "RPBE": -3.349, "r²SCAN+rVV10": -4.265}, {"member": "Cu(100)", "r²SCAN+rVV10": -3.781, "PBEsol": -3.765, "RPBE": -3.027}, {"member": "Rh(100)", "note": "Its own record lists a doubt.", "r²SCAN+rVV10": -4.056, "PBEsol": -4.112, "RPBE": -3.2}, {"member": "Pd(100)", "note": "Its own record lists a doubt.", "PBEsol": -3.809, "r²SCAN+rVV10": -3.716, "RPBE": -2.897}, {"member": "Ag(100)", "r²SCAN+rVV10": -3.465, "PBEsol": -3.388, "RPBE": -2.786}, {"member": "Ir(100)", "r²SCAN+rVV10": -3.668, "PBEsol": -3.74, "RPBE": -2.974}, {"member": "Pt(100)", "r²SCAN+rVV10": -3.478, "PBEsol": -3.527, "RPBE": -2.775}, {"member": "Au(100)", "r²SCAN+rVV10": -2.877, "PBEsol": -2.937, "RPBE": -2.292}], "agreement": {"margin": 0.02, "all methods": {"on_each_member's_sign": {"agree": 10, "disagree": 0}, "on_each_pair's_order": {"agree": 37, "disagree": 6, "too_close_to_tell": 2}}, "RPBE against r²SCAN+rVV10": {"on_each_member's_sign": {"agree": 10, "disagree": 0}, "on_each_pair's_order": {"agree": 38, "disagree": 5, "too_close_to_tell": 2}, "mean_difference": 0.691, "mean_absolute_difference_as_percent_of_the_mean_size": 18.8, "mean_absolute_difference_in_changes_between_members_as_percent_of_their_mean_size": 43.6}, "PBEsol against r²SCAN+rVV10": {"on_each_member's_sign": {"agree": 8, "disagree": 0}, "on_each_pair's_order": {"agree": 26, "disagree": 1, "too_close_to_tell": 1}, "mean_difference": -0.0504, "mean_absolute_difference_as_percent_of_the_mean_size": 2.1, "mean_absolute_difference_in_changes_between_members_as_percent_of_their_mean_size": 21.7}}}]}